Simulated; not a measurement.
{"material": "Fd-3m ZrMo₂(111) on Fm-3m NdSb(100)", "family": "joints between two conductors", "design": {"substrate": "NdSb", "film": "ZrMo2", "fit": 1}, "method": "One abrupt interface between two stoichiometric slabs in vacuum, at 0 K, with the film strained to the substrate. Indices are on the axes of each space group's standard setting. Each crystal was relaxed beforehand in r²SCAN+rVV10 in VASP. The learned potential PET-MAD ranked its faces and endings, and with D3 chose the arrangement, and but for magnetic metals and some other magnets set the film's thinning and inner displacements and each slab's far face, which DFT holds as they are. r²SCAN+rVV10 in our DFT code (PAW, 480 eV, dipole correction) relaxed up to 6 Å on each side of the interface, and the same atoms of each slab alone, for up to three pairs of endings. The values are those of the pair with the highest work of separation less the cost of its two cuts, which is the potential's less what the bare slabs gain in DFT.", "check_against_measurements": {"summary": "The works were compared with published values for 30 pairs. The 6 pairs of solid elements, whose values rest on estimated surface energies, were 0.27 J/m² off (root mean square), but the 24 of a metal on a carbide, nitride or boride, mostly measured as liquid drops and then raised by 28% (the median by which the solid metals' calculated surface energies exceed their liquids' measured surface tensions), were 1.3 J/m² too high on average, and their differences hardly beat predicting none (1.15 against 1.26 J/m²). The work functions of 41 faces, nearly all of elements, were 0.31 eV off, and 0.11 eV too low on average. Works between other compounds, and the distance, are unchecked. About a fifth of the library was added after this comparison: most of its magnets, ordered alloys and semimetals, every crystal of over 24 atoms, and those with Pr, Nd or a noble gas.", "properties": {"work of separation": {"bar": "missed, with an error in a change of 1.18 J/m², against a bar of 0.45 and 1.44 for predicting no change", "least_change_taken_as_resolved": "1.45 J/m²"}, "contact potential": {"bar": "missed, with an error in a change of 0.41 eV, against a bar of 0.30 and 0.82 for predicting no change", "least_change_taken_as_resolved": "0.45 eV"}}}, "warnings": ["The 4f electrons of Nd are held in the core, as for a trivalent atom, by pslibrary's PAW files with an added f projector that was set by agreement with VASP.", "Nothing tests how far the two crystals would react in time, or whether this interface could be grown. Other faces, endings or oxygen contents can give very different values."], "caution": "Some of these results are doubtful; see the notes after them.", "substrate": {"formula": "NdSb", "space_group": "Fm-3m", "lattice_lengths_A": [6.386, 6.386, 6.386], "face": "(100)", "cells_in_the_ending": 1, "outer_planes_before_relaxing": "NdSb, NdSb at 3.2 Å", "on_the_relaxed_bare_face": "each element's outermost atom lies at a depth of 0.0 Å for Sb and 0.2 Å for Nd", "bare_work_function_eV": 3.98}, "film": {"formula": "ZrMo2", "space_group": "Fd-3m", "lattice_lengths_A": [7.587, 7.587, 7.587], "face": "(111)", "cells_in_the_ending": 1, "outer_planes_before_relaxing": "Mo₃, Zr at 1.6 Å, Mo at 2.2 Å, Zr at 2.7 Å", "on_the_relaxed_bare_face": "each element's outermost atom lies at a depth of 0.0 Å for Mo and 1.6 Å for Zr", "note": "The lattice lengths are the unstrained crystal's, and the bare levels the strained film's.", "bare_work_function_eV": 4.76}, "fit": "5 cells of ZrMo₂(111) on 6 of NdSb(100), with [1-21] along [011], in 122.4 Å² and 138 atoms; the film is strained by +1.0% and −2.8% in the plane and +0.7% along its normal", "values": {"work_of_separation_J_per_m2": 2.46, "shortest_distance_across_A": 2.69, "contact_potential_eV": 0.78}, "standard_errors": {}, "definitions": {"work_of_separation_J_per_m2": "The energy to part the interface into two relaxed slabs, with the film still strained.", "shortest_distance_across_A": "The shortest distance between an atom of the substrate and one of the film.", "contact_potential_eV": "The film's work function less the substrate's, on the bare faces that join."}, "search": ["the learned potential PET-MAD, with D3's dispersion, relaxed 30 placings of 3 pairs of endings, and has a work of separation of 2.50 J/m² for this one", "NdSb ends, before relaxing and in one cell of its face, in NdSb, NdSb at 3.2 Å", "ZrMo₂ ends, before relaxing and in one cell of its face, in Mo₃, Zr at 1.6 Å, Mo at 2.2 Å, Zr at 2.7 Å", "the potential has no spin, and was given La in place of Nd"], "other_endings": ["in the same DFT with ZrMo₂ ending in Zr, Mo at 0.5 Å, Zr at 1.1 Å, Mo₃ at 2.7 Å, which ranks 0.39 J/m² behind: contact potential −0.42 eV and work of separation 2.13 J/m², with a bare work function of 3.56 eV for ZrMo₂ and Mo–Sb nearest across (its joined cell's furthest atom, of Sb, moved 0.62 Å)", "in the same DFT with ZrMo₂ ending in Zr, Mo₃ at 1.6 Å, which ranks 1.01 J/m² behind: contact potential −1.05 eV and work of separation 1.58 J/m², with a bare work function of 2.93 eV for ZrMo₂ and Zr–Sb nearest across (its joined cell's furthest atom, of Sb, moved 0.52 Å)"], "bonding": "shortest distance across 2.69 Å (Mo–Sb, the film's atom first); contacts within 1.17 times their covalent radii and 0.7 Å of both atoms' shortest: Mo–Sb 11.4 per nm² at 2.69–3.29 Å, Mo–Nd 10.6 per nm² at 2.96–3.53 Å, Zr–Nd 0.8 per nm² at 3.98 Å", "structure": {"cell_A": [[-9.032, 0.0, 0.0], [-4.516, -13.548, 0.0], [0.0, 0.0, 38.4]], "symbols": "Nd Sb Nd Sb Nd Sb Nd Sb Nd Sb Nd Sb Nd Sb Nd Sb Nd Sb Nd Sb Nd Sb Nd Sb Nd Sb Nd Sb Nd Sb Nd Sb Nd Sb Nd Sb Nd Sb Nd Sb Nd Sb Nd Sb Nd Sb Nd Sb Zr Mo Zr Mo Mo Mo Zr Mo Zr Mo Mo Mo Zr Mo Zr Mo Mo Mo Zr Mo Zr Mo Mo Mo Zr Mo Zr Mo Mo Mo Zr Mo Zr Mo Mo Mo Zr Mo Zr Mo Mo Mo Zr Mo Zr Mo Mo Mo Zr Mo Zr Mo Mo Mo Zr Mo Zr Mo Mo Mo Zr Mo Zr Mo Mo Mo Zr Mo Zr Mo Mo Mo Zr Mo Zr Mo Mo Mo Zr Mo Zr Mo Mo Mo Zr Mo Zr Mo Mo Mo", "substrate_atoms": 48, "positions_from_the_learned_potential_A": [[-6.77, -6.76, 7.48], [-9.04, -9.02, 7.32], [-9.03, -9.02, 10.64], [-6.78, -6.76, 10.66], [-6.76, -6.79, 13.88], [-9.05, -9.02, 13.92], [-9.13, -8.85, 17.16], [-6.69, -6.99, 17.16], [-6.77, -2.24, 7.48], [-9.04, -4.5, 7.32], [-9.03, -4.5, 10.64], [-6.78, -2.25, 10.66], [-6.75, -2.25, 13.88], [-9.01, -4.51, 13.87], [-8.91, -4.46, 17.04], [-6.66, -2.32, 17.28], [-2.26, -6.76, 7.48], [-4.52, -9.02, 7.32], [-4.52, -9.02, 10.64], [-2.26, -6.76, 10.66], [-11.28, -6.75, 13.88], [-4.49, -9.04, 13.87], [-4.41, -9.11, 17.04], [-11.2, -6.56, 17.2], [-2.26, -2.24, 7.48], [-4.52, -4.5, 7.32], [-4.52, -4.5, 10.64], [-2.26, -2.25, 10.66], [-2.27, -2.26, 13.9], [-4.53, -4.52, 13.91], [-4.62, -4.71, 17.14], [-2.33, -2.4, 17.16], [-6.77, -11.27, 7.48], [-9.04, -13.53, 7.32], [-9.03, -13.54, 10.64], [-6.78, -11.28, 10.66], [-6.79, -11.28, 13.9], [-9.03, -13.55, 13.97], [-4.52, -0.02, 17.27], [-6.86, -11.17, 17.18], [-11.29, -11.27, 7.48], [-4.52, -13.53, 7.32], [-4.52, -13.54, 10.64], [-11.29, -11.28, 10.66], [-11.27, -11.3, 13.89], [-13.55, -13.54, 13.93], [-0.09, -0.01, 17.14], [-11.18, -11.25, 17.28], [-9.4, -8.15, 31.08], [-7.88, -5.44, 30.6], [-1.84, -5.44, 30.12], [-8.62, -9.5, 28.5], [-8.62, -6.8, 28.5], [-10.88, -8.15, 28.49], [-1.84, -5.44, 26.85], [-9.37, -8.15, 26.32], [-7.87, -5.44, 25.75], [-10.14, -6.82, 24.09], [-10.14, -4.1, 24.11], [-7.88, -8.15, 24.08], [-7.91, -5.44, 22.49], [-1.89, -5.49, 21.89], [-9.38, -8.23, 21.29], [-2.58, -4.03, 19.64], [-2.82, -7.12, 19.77], [-9.55, -5.61, 19.8], [-4.89, -10.86, 31.08], [-3.37, -8.15, 30.6], [-6.36, -8.15, 30.12], [-4.1, -12.21, 28.5], [-4.1, -9.51, 28.5], [-6.36, -10.86, 28.49], [-6.36, -8.15, 26.85], [-4.85, -10.86, 26.32], [-3.35, -8.15, 25.75], [-5.62, -9.49, 24.12], [-5.62, -6.77, 24.09], [-12.39, -10.85, 24.12], [-3.4, -8.16, 22.49], [-6.41, -8.1, 21.9], [-4.89, -10.79, 21.36], [-7.33, -6.48, 19.76], [-7.09, -9.57, 19.66], [-5.06, -7.98, 19.8], [-9.4, -2.73, 31.08], [-7.88, -0.02, 30.6], [-1.84, -0.02, 30.12], [-8.62, -4.08, 28.5], [-8.62, -1.38, 28.5], [-1.84, -2.73, 28.49], [-1.84, -0.02, 26.85], [-9.37, -2.73, 26.32], [-7.87, -0.02, 25.75], [-1.1, -1.4, 24.14], [-5.61, -12.19, 24.14], [-7.88, -2.74, 24.12], [-7.86, -0.02, 22.55], [-1.87, -0.02, 22.04], [-9.4, -2.79, 21.35], [-7.05, -12.24, 19.74], [-2.54, -1.36, 19.74], [-0.3, -0.02, 20.06], [-4.89, -0.02, 31.08], [-7.88, -10.86, 30.6], [-10.87, -10.86, 30.12], [-4.1, -1.37, 28.5], [-8.62, -12.22, 28.5], [-6.36, -0.02, 28.49], [-10.88, -10.86, 26.85], [-4.85, -0.02, 26.32], [-7.87, -10.86, 25.75], [-10.12, -12.21, 24.09], [-10.13, -9.5, 24.09], [-3.37, -0.02, 24.12], [-7.87, -10.85, 22.46], [-10.88, -10.86, 21.91], [-4.83, -0.02, 21.35], [-11.64, -9.64, 19.81], [-11.6, -12.31, 19.8], [-9.19, -10.96, 19.66], [-4.89, -5.44, 31.08], [-3.37, -2.73, 30.6], [-6.36, -2.73, 30.12], [-4.1, -6.79, 28.5], [-4.1, -4.09, 28.5], [-6.36, -5.44, 28.49], [-6.36, -2.73, 26.85], [-4.85, -5.44, 26.32], [-3.35, -2.73, 25.75], [-5.61, -4.09, 24.09], [-5.61, -1.39, 24.09], [-3.36, -5.44, 24.07], [-3.36, -2.74, 22.45], [-6.37, -2.73, 21.91], [-4.86, -5.36, 21.28], [-7.1, -1.27, 19.8], [-7.12, -3.94, 19.8], [-4.68, -2.64, 19.66]], "relaxed_positions_A": [[-6.77, -6.76, 7.48], [-9.04, -9.02, 7.32], [-9.03, -9.02, 10.64], [-6.78, -6.76, 10.66], [-6.76, -6.78, 13.79], [-9.04, -9.02, 13.82], [-9.11, -8.85, 17.0], [-6.69, -6.94, 16.98], [-6.77, -2.24, 7.48], [-9.04, -4.5, 7.32], [-9.03, -4.5, 10.64], [-6.78, -2.25, 10.66], [-6.75, -2.25, 13.82], [-9.02, -4.5, 13.78], [-8.91, -4.46, 16.87], [-6.68, -2.32, 17.12], [-2.26, -6.76, 7.48], [-4.52, -9.02, 7.32], [-4.52, -9.02, 10.64], [-2.26, -6.76, 10.66], [-11.28, -6.75, 13.79], [-4.5, -9.04, 13.78], [-4.4, -9.07, 16.87], [-11.2, -6.6, 16.97], [-2.26, -2.24, 7.48], [-4.52, -4.5, 7.32], [-4.52, -4.5, 10.64], [-2.26, -2.25, 10.66], [-2.28, -2.25, 13.84], [-4.52, -4.52, 13.82], [-4.6, -4.7, 17.01], [-2.32, -2.38, 17.06], [-6.77, -11.27, 7.48], [-9.04, -13.53, 7.32], [-9.03, -13.54, 10.64], [-6.78, -11.28, 10.66], [-6.8, -11.28, 13.84], [-9.04, -13.54, 13.89], [-4.51, 0.01, 17.16], [-6.83, -11.17, 17.06], [-11.29, -11.27, 7.48], [-4.52, -13.53, 7.32], [-4.52, -13.54, 10.64], [-11.29, -11.28, 10.66], [-11.27, -11.28, 13.82], [-13.55, -13.54, 13.82], [-0.05, 0.01, 16.92], [-11.2, -11.22, 17.12], [-9.44, -8.14, 30.95], [-7.92, -5.43, 30.48], [-1.88, -5.43, 29.99], [-8.66, -9.49, 28.38], [-8.66, -6.79, 28.38], [-10.91, -8.14, 28.37], [-1.88, -5.43, 26.73], [-9.4, -8.14, 26.19], [-7.9, -5.43, 25.63], [-10.16, -6.8, 23.96], [-10.16, -4.08, 23.98], [-7.9, -8.14, 23.96], [-7.92, -5.43, 22.31], [-1.91, -5.46, 21.77], [-9.4, -8.21, 21.07], [-2.59, -4.04, 19.51], [-2.81, -7.06, 19.54], [-9.57, -5.63, 19.66], [-4.92, -10.85, 30.95], [-3.4, -8.14, 30.48], [-6.4, -8.14, 29.99], [-4.14, -12.2, 28.38], [-4.14, -9.5, 28.38], [-6.4, -10.85, 28.37], [-6.4, -8.14, 26.73], [-4.89, -10.85, 26.19], [-3.39, -8.14, 25.63], [-5.64, -9.49, 23.98], [-5.65, -6.76, 23.96], [-12.42, -10.84, 23.97], [-3.4, -8.13, 22.31], [-6.42, -8.1, 21.77], [-4.88, -10.78, 21.13], [-7.33, -6.49, 19.56], [-7.11, -9.53, 19.51], [-5.06, -7.93, 19.66], [-9.44, -2.72, 30.95], [-7.92, -0.02, 30.48], [-1.88, -0.01, 29.99], [-8.66, -4.08, 28.38], [-8.66, -1.37, 28.38], [-1.88, -2.72, 28.37], [-1.88, -0.01, 26.73], [-9.4, -2.72, 26.19], [-7.9, -0.01, 25.63], [-1.12, -1.39, 24.0], [-5.64, -12.18, 24.0], [-7.9, -2.73, 23.97], [-7.88, -0.01, 22.38], [-1.89, -0.01, 21.9], [-9.4, -2.78, 21.13], [-7.08, -12.19, 19.6], [-2.56, -1.36, 19.6], [-0.37, -0.0, 19.86], [-4.92, -0.01, 30.95], [-7.92, -10.85, 30.48], [-10.91, -10.85, 29.99], [-4.14, -1.37, 28.38], [-8.66, -12.21, 28.38], [-6.4, -0.01, 28.37], [-10.91, -10.85, 26.73], [-4.89, -0.01, 26.19], [-7.9, -10.85, 25.63], [-10.15, -12.2, 23.97], [-10.15, -9.48, 23.97], [-3.4, -0.01, 23.98], [-7.88, -10.83, 22.3], [-10.89, -10.85, 21.76], [-4.85, -0.01, 21.12], [-11.62, -9.62, 19.62], [-11.65, -12.34, 19.61], [-9.26, -10.94, 19.5], [-4.92, -5.43, 30.95], [-3.4, -2.73, 30.48], [-6.4, -2.72, 29.99], [-4.14, -6.78, 28.38], [-4.14, -4.08, 28.38], [-6.4, -5.43, 28.37], [-6.4, -2.72, 26.73], [-4.89, -5.43, 26.19], [-3.39, -2.72, 25.63], [-5.64, -4.08, 23.96], [-5.64, -1.37, 23.97], [-3.39, -5.43, 23.96], [-3.37, -2.74, 22.3], [-6.37, -2.71, 21.76], [-4.89, -5.35, 21.07], [-7.14, -1.21, 19.6], [-7.11, -3.93, 19.62], [-4.74, -2.62, 19.51]], "largest_force_eV_per_A": 0.028}, "notes_on_the_results": {"warnings": ["NdSb has few states at its Fermi level, which its faces, strain or doping can therefore move, and it's calculated without spin–orbit coupling."]}, "run_times": ["structure search with the learned potential PET-MAD and D3 (138 atoms): 298 s on 16 vCPUs (AMD EPYC).", "r²SCAN+rVV10 relaxation of a slab in our DFT code, 7 runs (48 to 138 atoms): 50 to 1,173 s each on 16 vCPUs (AMD EPYC, Intel Xeon).", "r²SCAN+rVV10 single point of a slab in our DFT code, 6 runs (90 to 138 atoms): 165 to 713 s each on 60 vCPUs (Intel Xeon).", "r²SCAN+rVV10 single point of a slab in our DFT code (48 atoms): 58 s on 16 vCPUs (AMD EPYC)."]}